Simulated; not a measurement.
{"formula": "Cu3TaSe4", "space_group": "P-43m", "property": "refractive index and optical absorption", "method": {"name": "r²SCAN by independent particles, moved to HSE06's gap, without excitons, local fields, phonons or spin–orbit coupling", "program": "dft", "known_error": "In our tests on 54 crystals with direct gaps over 1.2 eV, it missed the refractive index measured below the gap by 3% on average, while Abbe numbers were about a quarter too high, and absorption near the edge was often only half the measured."}, "notes": ["The onsets share the error of HSE06's gap. In our tests on nine compounds of Cu with an early transition metal, HSE06 was usually too wide, by 0.3 eV on average, and in two such oxides of Ag it was within 0.25.", "The remaining notes are on the crystal's structure and ground state.", "r²SCAN puts Cu's and Ag's filled d levels too high, so such a compound's gap is typically 0.6 to 1.1 eV too narrow, and can close."], "caution": "Some of these results are doubtful; see the notes after them.", "structure": {"cell": {"a": 5.668}, "sites": [["Cu", "3c", 0, 0.5, 0.5], ["Ta", "1b", 0.5, 0.5, 0.5], ["Se", "4e", 0.2512, 0.2512, 0.2512]], "relaxed_in": "r²SCAN", "starting_structure": "a calculated one from the Materials Project"}, "values": {"refractive_index_at_long_wavelengths": 2.61, "electronic_permittivity": 6.81, "refractive_index_at_589_nm": 2.83, "abbe_number": null, "onset_of_direct_absorption_at_1_per_μm_eV": 3.03, "onset_above_band_gap_eV": 0.56, "onset_of_direct_absorption_at_10_per_μm_eV": 3.25, "direct_absorption_at_589_nm_per_μm": 0, "efficiency_of_an_ideal_solar_cell_0.5_μm_thick_by_direct_absorption_percent": 3.3}, "measured": ["The measured optical gap is 2.35 eV, at an unstated temperature, by optical absorption, taken here to be of the form with space group P-43m (quoted by Kehoe et al., Journal of Materials Chemistry C, 2015).", "A measured optical gap includes the effect of vibrations, which usually narrow it, by as much as 1 eV in the widest gaps. The exciton's binding lowers it too, and only some calculations include that. It can lie above a calculated one where the gap is indirect or forbidden, or where it is read from a Tauc plot, which depends on the kind of transition that is assumed."], "ground_state": {"method": "r²SCAN", "program": "dft", "energy_above_hull_meV_per_atom": 0, "magnetic_order": "none"}, "notes_on_the_results": {"notes": ["Every transition is moved up by 0.79 eV, which makes the least direct gap 3.03 eV, as in HSE06. The band gap in HSE06 is 2.47 eV, and without phonons nothing is absorbed between the two.", "The transition across r²SCAN's least direct gap, at X, is weak: its Kane energy 2|p|²/m is 0.03 eV, as a mean over polarisations. That is summed over the 2 transitions within about 0.03 eV of the lowest. The first transition at that point whose mean Kane energy is 1 eV or more lies 0.67 eV higher.", "Up to 10 eV, the mean ε₂, smoothed, has 5 peaks, of which the lowest in energy and the most prominent are 11 at 4.6 eV, 7.1 at 5.3 eV, 8.4 at 6.8 eV and 7.4 at 8.4 eV.", "The index rises by 0.2202 from 656 to 486 nm, for an Abbe number of 8.3, which doesn't count, since the crystal absorbs at or near those wavelengths.", "Sunlight (AM1.5G) offers 6.5 mA/cm² above the band gap of 2.47 eV, of which a film 500 nm thick on a mirror, with no reflection at its front, absorbs 1.7. With only the radiative loss of a perfect absorber with that gap, a film's efficiency would be 3.3%. That counts only direct absorption. With so indirect a gap a real film also absorbs with a phonon's help, as silicon does, and could be far more efficient."]}, "run_times": {"this_property": ["HSE06 single point with band energies (8 atoms, 54 k-points, bands at 3 k-points): 28 s on 16 vCPUs (AMD EPYC).", "r²SCAN single point with independent-particle optics, 2 runs (8 atoms, 5×5×5 k-mesh): 8 s (1 k-point for the optics, 20 empty bands) and 68 s (40 empty bands) on 4 vCPUs (AMD EPYC).", "Together these used 13 vCPU-minutes."]}}